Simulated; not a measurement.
{"formula": "Cs2LiRh3F12", "space_group": "R-3m", "property": "band gap under pressure", "method": {"name": "r²SCAN, from cells of slightly less and more volume with the shape and atoms relaxed, at 0 K", "program": "dft", "known_error": "In our tests of r²SCAN on nine mostly stiff crystals without moments, the gap's dE/d ln V was on average 1.0 eV from the measured one and its dE/dP 7 meV per GPa, though a soft crystal's error per GPa can be many times that."}, "notes": ["The remaining notes are on the crystal's structure and ground state.", "In our tests on compounds of Rh, Ir, Pd, Pt or Au with oxygen or a halogen, the gap in r²SCAN was typically 30 to 50% narrower than HSE06's, which may itself be too wide."], "structure": {"cell": {"a": 7.262, "c": 18.272}, "sites": [["Cs", "6c", 0, 0, 0.3653], ["Li", "3a", 0, 0, 0], ["Rh", "9d", 0.5, 0, 0.5], ["F", "18h", 0.1331, 0.8669, 0.9381], ["F", "18h", 0.1358, 0.8642, 0.192]], "relaxed_in": "r²SCAN", "starting_structure": "a calculated one from the Alexandria database"}, "values": {"gap_slope_with_pressure_meV_per_GPa": 53.0, "gap_slope_with_log_volume_eV": -2.53, "least_direct_gap_slope_with_log_volume_eV": -2.59, "hydrostatic_bulk_modulus_GPa": 47.7}, "ground_state": {"method": "r²SCAN", "program": "dft", "energy_above_hull_meV_per_atom": 0, "band_gap_eV": 1.62, "magnetic_order": "none"}, "notes_on_the_results": {"notes": ["With 2% less and more volume (steps of 0.02 in ln V), and the shape and atoms relaxed, the pressure changes by +1.00 and −0.91 GPa, which is a bulk modulus of 47.7 GPa. Each 1% of volume changes a by 0.29% and c by 0.43%.", "The r²SCAN gap changes by +50 meV when squeezed and by −51 meV when stretched, so dE/d ln V is −2.53 eV and dE/dP is 53.0 meV per GPa.", "The least direct gap changes by +52 meV when squeezed and by −52 meV when stretched, so its dE/d ln V is −2.59 eV and its dE/dP is 54.3 meV per GPa."]}, "run_times": {"this_property": ["r²SCAN relaxation in a fixed cell, 5 runs (18 atoms, 5×5×5 k-mesh): from 5 s (1 step) to 11 s (3 steps) on 16 vCPUs, summing to 44 s.", "r²SCAN single point with band energies, 3 runs (18 atoms, 50 k-points, bands at 14 k-points): 5 s each on 4 vCPUs (AMD EPYC), summing to 15 s.", "Together these used 13 vCPU-minutes."]}}